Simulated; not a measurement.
{"series": "Capture at the levels of P_O in crystalline InGaZnO₄, with Ga and Zn ordered in rows", "what_changes": "the charge", "about": "These values are gathered from the members' own records, and the series may have further members that aren't given here. A pair of members is compared in the methods that have both. The methods disagree on it if two put it in opposite orders, each by more than any stated margin, and it's otherwise too close to tell if one is within that margin. Signs are counted likewise. A percentage is null where the mean size is within the margin. Agreement between methods doesn't show that they're right.", "quantities": [{"quantity": "the level above the valence band, in eV", "methods_and_checks": ["DFT, in supercells of 120 to 224 sites, with the screened hybrid HSE06, r²SCAN with 1/ε∞ of exact exchange (DD-r²SCAN), the middle-range hybrid HISS and plain r²SCAN. Each has its own band edges and its own curves, along the line between the two charges' minima. A small v is a vacancy. HSE06's levels passed their lab check, missing 55 measured ones, mostly in Si, Ge and GaN, by 0.13 eV on average (10% of the gap), while HISS's and r²SCAN's failed it. HSE06's differences within a host missed by 0.14 eV, nearly their own mean size, its only three in oxides were about 0.4 eV too shallow, and no gate oxide or silicon nitride was checked."], "members": [{"member": "(+6/+5)", "note": "It lies on site 4 of O's 4 kinds (3 In and 1 Zn at a mean 2.12 Å in the crystal). +6 is never the stable charge. Its own record has further notes. In P_O(+6), P has left its site. In P_O(+5), P has left its site. It's outside the gap in r²SCAN.", "HSE06": 0.34, "DD-r²SCAN": 0.96, "HISS": 0.96, "r²SCAN": -0.56}, {"member": "(+4/+3)", "note": "It lies on site 4 of O's 4 kinds (3 In and 1 Zn at a mean 2.12 Å in the crystal). +4 is never the stable charge. +3 is never the stable charge. Its own record has further notes. In P_O(+4), P has left its site. In P_O(+3), P has left its site.", "HSE06": 1.86, "DD-r²SCAN": 2.54, "HISS": 2.57, "r²SCAN": 0.89}, {"member": "(+2/+1)", "note": "It lies on site 3 of O's 4 kinds (2 Ga and 2 Zn at a mean 2.03 Å in the crystal). +2 is never the stable charge.", "HSE06": 1.27, "DD-r²SCAN": 1.85, "HISS": 1.77}, {"member": "(0/-1)", "note": "It lies on site 3 of O's 4 kinds (2 Ga and 2 Zn at a mean 2.03 Å in the crystal). 0 is never the stable charge. Its own record has further notes.", "HSE06": 2.53, "DD-r²SCAN": 3.12, "HISS": 3.11, "r²SCAN": 1.67}], "agreement": {"margin": 0.03, "all methods": {"on_each_pair's_order": {"disagree": 0}}, "DD-r²SCAN against HSE06": {"on_each_member's_sign": {"disagree": 0}, "on_each_pair's_order": {"disagree": 0}, "mean_difference": 0.618, "mean_absolute_difference_as_percent_of_the_mean_size": 41.2, "mean_absolute_difference_in_changes_between_members_as_percent_of_their_mean_size": 4.6}, "HISS against HSE06": {"on_each_member's_sign": {"disagree": 0}, "on_each_pair's_order": {"disagree": 0}, "mean_difference": 0.602, "mean_absolute_difference_as_percent_of_the_mean_size": 40.2, "mean_absolute_difference_in_changes_between_members_as_percent_of_their_mean_size": 9.4}, "r²SCAN against HSE06": {"on_each_pair's_order": {"disagree": 0}, "mean_difference": -0.91, "mean_absolute_difference_as_percent_of_the_mean_size": 57.7}}}, {"quantity": "the mean of the two charges' relaxation energies, in eV", "methods_and_checks": ["DFT, in supercells of 120 to 224 sites, with the screened hybrid HSE06, r²SCAN with 1/ε∞ of exact exchange (DD-r²SCAN), the middle-range hybrid HISS and plain r²SCAN. Each has its own band edges and its own curves, along the line between the two charges' minima. A small v is a vacancy. These missed their lab check: 20 in HSE06, mostly in GaN, were too large by 0.17 eV on average (53% of their mean), as an offset and not a factor, though changes within a host were good to 28%."], "members": [{"member": "(+6/+5)", "note": "It lies on site 4 of O's 4 kinds (3 In and 1 Zn at a mean 2.12 Å in the crystal). +6 is never the stable charge. Its own record has further notes. In P_O(+6), P has left its site. In P_O(+5), P has left its site. r²SCAN's rests on an extended curve.", "HSE06": 0.99, "DD-r²SCAN": 1.06, "HISS": 1.14, "r²SCAN": 0.86}, {"member": "(+4/+3)", "note": "It lies on site 4 of O's 4 kinds (3 In and 1 Zn at a mean 2.12 Å in the crystal). +4 is never the stable charge. +3 is never the stable charge. Its own record has further notes. In P_O(+4), P has left its site. In P_O(+3), P has left its site. HSE06's and r²SCAN's rest on an extended curve.", "HSE06": 1.13, "DD-r²SCAN": 1.22, "HISS": 1.31, "r²SCAN": 1.02}, {"member": "(+2/+1)", "note": "It lies on site 3 of O's 4 kinds (2 Ga and 2 Zn at a mean 2.03 Å in the crystal). +2 is never the stable charge.", "HSE06": 0.98, "DD-r²SCAN": 1.04, "HISS": 1.09}, {"member": "(0/-1)", "note": "It lies on site 3 of O's 4 kinds (2 Ga and 2 Zn at a mean 2.03 Å in the crystal). 0 is never the stable charge. Its own record has further notes.", "HSE06": 0.97, "DD-r²SCAN": 1.05, "HISS": 1.1, "r²SCAN": 0.82}], "agreement": {"margin": 0.03, "all methods": {"on_each_member's_sign": {"disagree": 0}, "on_each_pair's_order": {"disagree": 0}}, "DD-r²SCAN against HSE06": {"on_each_member's_sign": {"disagree": 0}, "on_each_pair's_order": {"disagree": 0}, "mean_difference": 0.075, "mean_absolute_difference_as_percent_of_the_mean_size": 7.4, "mean_absolute_difference_in_changes_between_members_as_percent_of_their_mean_size": 20.4}, "HISS against HSE06": {"on_each_member's_sign": {"disagree": 0}, "on_each_pair's_order": {"disagree": 0}, "mean_difference": 0.143, "mean_absolute_difference_as_percent_of_the_mean_size": 14.0, "mean_absolute_difference_in_changes_between_members_as_percent_of_their_mean_size": 46.9}, "r²SCAN against HSE06": {"on_each_member's_sign": {"disagree": 0}, "on_each_pair's_order": {"disagree": 0}, "mean_difference": -0.13, "mean_absolute_difference_as_percent_of_the_mean_size": 12.6, "mean_absolute_difference_in_changes_between_members_as_percent_of_their_mean_size": 25.0}}}, {"quantity": "the classical barrier to capturing an electron, in eV, where the level is in the gap and the curves give one under 2.5", "methods_and_checks": ["DFT, in supercells of 120 to 224 sites, with the screened hybrid HSE06, r²SCAN with 1/ε∞ of exact exchange (DD-r²SCAN), the middle-range hybrid HISS and plain r²SCAN. Each has its own band edges and its own curves, along the line between the two charges' minima. A small v is a vacancy. These missed their lab check: half of 16 in HSE06 were 0.12 to 2.3 eV where the measured activation energy is under 0.09, so a high one doesn't show that the real capture is slow."], "members": [{"member": "(+6/+5)", "note": "It lies on site 4 of O's 4 kinds (3 In and 1 Zn at a mean 2.12 Å in the crystal). +6 is never the stable charge. Its own record has further notes. In P_O(+6), P has left its site. In P_O(+5), P has left its site. HSE06's, DD-r²SCAN's and HISS's rest on an extended curve."}, {"member": "(+4/+3)", "note": "It lies on site 4 of O's 4 kinds (3 In and 1 Zn at a mean 2.12 Å in the crystal). +4 is never the stable charge. +3 is never the stable charge. Its own record has further notes. In P_O(+4), P has left its site. In P_O(+3), P has left its site. HSE06's, DD-r²SCAN's, HISS's and r²SCAN's rest on an extended curve.", "HSE06": 0.01, "HISS": 0.06, "r²SCAN": 0.0}, {"member": "(+2/+1)", "note": "It lies on site 3 of O's 4 kinds (2 Ga and 2 Zn at a mean 2.03 Å in the crystal). +2 is never the stable charge."}, {"member": "(0/-1)", "note": "It lies on site 3 of O's 4 kinds (2 Ga and 2 Zn at a mean 2.03 Å in the crystal). 0 is never the stable charge. Its own record has further notes.", "HSE06": 0.06, "DD-r²SCAN": 0.0, "HISS": 0.0}]}, {"quantity": "the classical barrier to capturing a hole, in eV, where the level is in the gap and the curves give one under 2.5", "methods_and_checks": ["DFT, in supercells of 120 to 224 sites, with the screened hybrid HSE06, r²SCAN with 1/ε∞ of exact exchange (DD-r²SCAN), the middle-range hybrid HISS and plain r²SCAN. Each has its own band edges and its own curves, along the line between the two charges' minima. A small v is a vacancy. These missed their lab check: half of 16 in HSE06 were 0.12 to 2.3 eV where the measured activation energy is under 0.09, so a high one doesn't show that the real capture is slow."], "members": [{"member": "(+6/+5)", "note": "It lies on site 4 of O's 4 kinds (3 In and 1 Zn at a mean 2.12 Å in the crystal). +6 is never the stable charge. Its own record has further notes. In P_O(+6), P has left its site. In P_O(+5), P has left its site.", "DD-r²SCAN": 0.0, "HISS": 0.01}, {"member": "(+4/+3)", "note": "It lies on site 4 of O's 4 kinds (3 In and 1 Zn at a mean 2.12 Å in the crystal). +4 is never the stable charge. +3 is never the stable charge. Its own record has further notes. In P_O(+4), P has left its site. In P_O(+3), P has left its site.", "r²SCAN": 0.02}, {"member": "(+2/+1)", "note": "It lies on site 3 of O's 4 kinds (2 Ga and 2 Zn at a mean 2.03 Å in the crystal). +2 is never the stable charge.", "HSE06": 0.04}, {"member": "(0/-1)", "note": "It lies on site 3 of O's 4 kinds (2 Ga and 2 Zn at a mean 2.03 Å in the crystal). 0 is never the stable charge. Its own record has further notes."}]}]}